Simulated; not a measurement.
{"formula": "TiMoGe4", "space_group": "C2/m", "property": "relaxed structure and formation energy", "method": {"name": "r²SCAN", "program": "dft", "known_error": "On alloys and other crystals with few anions or none in our tests, it missed measured formation enthalpies by 0.05 eV per atom and volumes by 1.5% on average. Its competing phases and elements may have used any of our builds. Put on one zero, their energies agreed within 0.13 meV per atom in nine of ten, but about one magnetic run in fifty ended in another state."}, "notes": ["A learned potential took the relaxation's first steps, and DFT finished it. No distortion of lower symmetry was looked for, except any that an order of spins or orbitals brings, so the crystal may be unstable against one.", "The hull is built from a list of measured and predicted phases of these elements, in the same method. Most of those were relaxed by a learned potential and then loosely by DFT, which in a few left the potential's cell as it was.", "In our tests the cohesive energies of 22 transition metals missed by 0.4 eV per atom on average, and a compound carries its elements' errors in proportion.", "The states at the Fermi level are averaged over about 0.1 eV.", "A label such as Ge1 counts that element's sites, in the structure's order.", "The formation energy is relative to ω-Ti (lower in r²SCAN than its usual form), bcc Mo and diamond Ge.", "Our list of phases has no other structure of this formula, so none was compared."], "structure": {"cell": {"a": 8.996, "b": 3.308, "c": 6.719, "beta": 111.81}, "sites": [["Ti", "2a", 0, 0, 0], ["Mo", "2c", 0, 0, 0.5], ["Ge", "4i", 0.3377, 0, 0.6661], ["Ge", "4i", 0.3383, 0, 0.1745]], "relaxed_in": "r²SCAN", "before_relaxation": {"source": "a calculated one from the Alexandria database", "space_group": "C2/m", "cell": {"a": 9.086, "b": 3.333, "c": 6.743, "beta": 111.73}, "sites": [["Ti", "2a", 0, 0, 0], ["Mo", "2c", 0, 0, 0.5], ["Ge", "4i", 0.3379, 0, 0.6669], ["Ge", "4i", 0.3386, 0, 0.1735]]}}, "values": {"formation_energy_eV_per_atom": -0.181, "energy_above_hull_meV_per_atom": 112, "cohesive_energy_eV_per_atom": 4.49, "band_gap_eV": 0.0, "states_at_fermi_level_per_eV_per_atom": 0.33, "unenhanced_sommerfeld_coefficient_mJ_per_K2_per_mol_of_atoms": 0.77, "density_g_per_cm3": 7.77, "volume_Å3_per_atom": 15.47, "magnetic_order": "none", "dimensions_of_bonding": 3, "is_polar": false, "nearest_neighbours_Å": {"Mo–Ge": 2.7, "Ge–Ge": 2.71, "Ti–Ge": 2.73}, "neighbours": {"Ti": "10 Ge (4 at 2.73, 4 at 2.74 and 2 at 2.83 Å), 2 Ti at 3.31 Å and 2 Mo at 3.36 Å", "Mo": "10 Ge (4 at 2.70, 4 at 2.71 and 2 at 2.82 Å), 2 Mo at 3.31 Å and 2 Ti at 3.36 Å", "Ge1": "5 Ge (1 at 2.71, 2 at 2.76 and 2 at 2.77 Å), 3 Mo (2 at 2.71 and 1 at 2.82 Å) and 2 Ti at 2.73 Å", "Ge2": "2 Mo at 2.70 Å, 5 Ge (1 at 2.71, 2 at 2.77 and 2 at 2.83 Å) and 3 Ti (2 at 2.74 and 1 at 2.83 Å)"}, "lowest_mixture_of_other_formulas": [{"formula": "MoGe2", "space_group": "Pnma", "share_of_atoms": 0.5, "formation_energy_eV_per_atom": -0.144, "structure_is_from": "the Materials Project"}, {"formula": "Ti5Ge4", "space_group": "Pnma", "share_of_atoms": 0.3, "formation_energy_eV_per_atom": -0.737, "structure_is_from": "the Materials Project"}, {"formula": "Ge", "share_of_atoms": 0.2}], "energy_above_that_mixture_meV_per_atom": 112}, "notes_on_the_results": {"notes": ["No lower state came from starting with parallel or opposed spins."]}, "run_times": {"relaxation_and_ground_state": ["The learned potential PET-MAD, first guess at the structure, which DFT may not use (6 atoms): 12 s on 4 vCPUs (AMD EPYC).", "r²SCAN single point, 9 runs (6 atoms): from 7 s (400 k-points, light settings) to 23 s (972 k-points) on 4 vCPUs (AMD EPYC), summing to 2.0 min.", "r²SCAN single point, 4 runs (12 atoms, spin-polarised, light settings): from 10 s to 20 s (both of those: 200 k-points) on 16 vCPUs (AMD EPYC), summing to 55 s.", "r²SCAN relaxation (6 atoms, 480 k-points, 6 steps): 10 s on 16 vCPUs (AMD EPYC).", "r²SCAN single point with band energies (6 atoms, 480 k-points, bands at 614 k-points): 13 s on 16 vCPUs (AMD EPYC).", "Together these used 30 vCPU-minutes."]}}